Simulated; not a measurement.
{"formula": "BiGeSbO6", "space_group": "P312", "property": "second-order optical susceptibility", "method": {"name": "r²SCAN perturbation theory to third order, for the electrons at low frequency with the ions held", "program": "The DFT code, with our own scripts for the figures over directions", "known_error": "In our tests on 17 crystals with gaps over 1.5 eV in r²SCAN, a main entry was typically 15% from the one measured with infrared light and at worst 3 times it, in NaNO₂, and small entries were far rougher."}, "notes": ["The response has local fields but no excitons, and keeps r²SCAN's own gap, which is about 3.6 eV on its k-mesh, though a mesh can miss the band edges.", "d is half of χ⁽²⁾, in Voigt's notation with x along a and z along c. Symmetry, and Kleinman's at low frequency, gives the entries that aren't listed, and all change sign in the inverted crystal.", "A powder's d is Kurtz and Perry's root mean square over orientations, which ignores phase matching. The largest d is a size, without its sign.", "Miller's ratio is the powder's d over the cube of the mean linear susceptibility.", "A direction in square brackets is a lattice vector's.", "The tests that give the known error had no compound of Bi.", "The values leave out spin–orbit coupling.", "The remaining notes are on the crystal's structure and ground state.", "With spin–orbit coupling a gap in r²SCAN is usually too narrow, so it needn't be nearer the real one than the gap without."], "structure": {"cell": {"a": 5.139, "c": 5.016}, "sites": [["Bi", "1a", 0, 0, 0], ["Ge", "1d", "1/3", "2/3", 0.5], ["Sb", "1f", "2/3", "1/3", 0.5], ["O", "6l", 0.0118, 0.3778, 0.2868]], "relaxed_in": "r²SCAN", "starting_structure": "a calculated one, made by putting other elements into a structure from the Materials Project or the Crystallography Open Database and relaxing it with the learned potential PET-OMat"}, "values": {"powder_d_pm_per_V": 0.48, "largest_d_with_pump_and_harmonic_polarised_alike_pm_per_V": 0.69, "light_polarised_for_that_d": "along [1 −1 0]", "d_pm_per_V": {"d22": -0.69}, "refractive_indices_for_light_polarised": {"across c": 2.153, "along c": 2.152}, "miller_ratio_pm_per_V": 0.01}, "ground_state": {"method": "r²SCAN", "program": "dft", "energy_above_hull_meV_per_atom": 4, "magnetic_order": "none"}, "notes_on_the_results": {"notes": ["The remaining notes are on the crystal's structure and ground state.", "Without spin–orbit coupling, a wide gap in r²SCAN of an oxide of Bi is typically within about 10% of the measured edge of absorption."]}, "run_times": {"this_property": ["r²SCAN DFPT Raman tensors and χ⁽²⁾ with their ground state (9 atoms, 3×3×3 k-mesh, 80-point k-mesh for the density and further k-points of its own for the field's response): 41 s on 16 vCPUs (Intel Xeon)."]}}